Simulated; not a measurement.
{"formula": "Ge2MoO6", "space_group": "C2/c", "property": "electric field gradients and quadrupole couplings", "method": {"name": "r²SCAN+U (U = 2.7 eV on Mo)", "program": "dft", "known_error": "In our tests on 74 crystals, none a known magnet or with a U, 83 quadrupole couplings lay typically 10% from the measured ones, but small ones can be far off, and in four salts with nearly degenerate d orbitals Fe's Mössbauer splittings were mostly 1.6 to 3 times too large."}, "notes": ["The gradients are for atoms at rest. Vzz is the tensor's principal value of largest size. A coupling is the size of eQVzz/h, for the isotope's tabulated quadrupole moment Q (Stone, IAEA, INDC(NDS)-0833, 2021). A site's number counts its element's sites in the structure's order.", "The gradients are those of the magnetic state, whose order, uneven filling of the orbitals or slight distortion can give a site a gradient or an asymmetry that the structure's symmetry forbids. Where it makes a site's atoms differ, the largest is given. An NQR line leaves out the hyperfine field of that order, which would split it.", "The remaining notes are on the crystal's structure and ground state.", "The gap in r²SCAN+U may be too narrow, but a U on Mo or W can also open a gap in a crystal that is really a metal.", "r²SCAN+U can choose the wrong magnetic order, or give one to a crystal that really has none."], "caution": "Some of these results are doubtful; see the notes after them.", "structure": {"cell": {"a": 9.91, "b": 9.035, "c": 5.649, "beta": 109.71}, "sites": [["Ge", "8f", 0.1961, 0.0879, 0.2373], ["Mo", "4e", 0, 0.4077, 0.25], ["O", "8f", 0.1138, 0.4272, 0.6428], ["O", "8f", 0.1308, 0.0087, 0.4571], ["O", "8f", 0.1357, 0.2683, 0.1957]], "relaxed_in": "r²SCAN+U (U = 2.7 eV on Mo)", "starting_structure": "a calculated one from the Alexandria database"}, "values": {"sites": {"Ge": {"Vzz_1e21_V_per_m2": 5.03, "asymmetry": 0.37, "isotope": "73Ge", "quadrupole_coupling_size_MHz": 23.8, "highest_NQR_line_MHz": 3.93}, "Mo": {"Vzz_1e21_V_per_m2": -7.77, "asymmetry": 0.36, "isotope": "95Mo", "quadrupole_coupling_size_MHz": 4.14, "highest_NQR_line_MHz": 1.21}, "O1": {"Vzz_1e21_V_per_m2": 7.96, "asymmetry": 0.93, "Vzz_axis": "towards a neighbouring Ge", "isotope": "17O", "quadrupole_coupling_size_MHz": 4.93, "highest_NQR_line_MHz": 1.32}, "O2": {"Vzz_1e21_V_per_m2": 13.3, "asymmetry": 0.43, "Vzz_axis": "at 19° to its shortest bond (to Ge)", "isotope": "17O", "quadrupole_coupling_size_MHz": 8.25, "highest_NQR_line_MHz": 2.39}, "O3": {"Vzz_1e21_V_per_m2": 10.7, "asymmetry": 0.54, "Vzz_axis": "towards a neighbouring Ge", "isotope": "17O", "quadrupole_coupling_size_MHz": 6.64, "highest_NQR_line_MHz": 1.9}}}, "ground_state": {"method": "r²SCAN+U", "program": "dft", "energy_above_hull_meV_per_atom": 109, "magnetic_order": "ferromagnetic"}, "notes_on_the_results": {"notes": ["By Löwdin's projections, O1's p orbital along the axis of Vzz holds 1.56 electrons, and the two across it 1.74 each on average; O2's p orbital along the axis of Vzz holds 1.48 electrons, and the two across it 1.80 each on average; O3's p orbital along the axis of Vzz holds 1.51 electrons, and the two across it 1.76 each on average. These counts move charge from anions to cations, so they compare only between sites with like neighbours, and to about 0.03 electron. In our tests such counts followed large changes of a gradient, but not always those of about 10%.", "Where the asymmetry is near 1, Vzz's sign and axis say little.", "The remaining notes are on the crystal's structure and ground state.", "The electrons with a U may settle in several states, and this is the lowest that a search found in this cell.", "A U works against bonds between atoms of Mo or W, and favours moments in their place: in our tests with r²SCAN, it removed the pairs of MoO₂'s measured structure, and took the real La₂Mo₂O₇ from 9 to 67 meV per atom above the hull. Here such atoms have moments and lie near enough to bond, so those moments, the structure and any gap may be false, and the crystal may seem more stable than it is."]}, "run_times": {"this_property": ["r²SCAN+U single point with electric field gradients (18 atoms, 192 k-points, spin-polarised): 21 s on 16 vCPUs (AMD EPYC).", "r²SCAN+U single point (18 atoms, 192 k-points, spin-polarised): 32 s on 16 vCPUs (AMD EPYC).", "Together these used 14 vCPU-minutes."]}}